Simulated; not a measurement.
{"series": "Capture at the levels of La_Zr–Mg_Hf in Hf₀.₅Zr₀.₅O₂ in hafnia's polar orthorhombic form, with Hf and Zr in alternate (001) planes", "what_changes": "the charge", "about": "These values are gathered from the members' own records, and the series may have further members that aren't given here. A pair of members is compared in the methods that have both. The methods disagree on it if two put it in opposite orders, each by more than any stated margin, and it's otherwise too close to tell if one is within that margin. Signs are counted likewise. A percentage is null where the mean size is within the margin. Agreement between methods doesn't show that they're right.", "quantities": [{"quantity": "the level above the valence band, in eV", "methods_and_checks": ["DFT, in supercells of 120 to 224 sites, with the screened hybrid HSE06, r²SCAN with 1/ε∞ of exact exchange (DD-r²SCAN), the middle-range hybrid HISS and plain r²SCAN. Each has its own band edges and its own curves, along the line between the two charges' minima. A small v is a vacancy. HSE06's levels passed their lab check, missing 55 measured ones, mostly in Si, Ge and GaN, by 0.13 eV on average (10% of the gap), while HISS's and r²SCAN's failed it. HSE06's differences within a host missed by 0.14 eV, nearly their own mean size, its only three in oxides were about 0.4 eV too shallow, and no gate oxide or silicon nitride was checked."], "members": [{"member": "(+2/+1)", "note": "Its own record has further notes. It's outside the gap in r²SCAN. The search for starts, in HSE06 or r²SCAN, met a state well under its own lowest La_Zr–Mg_Hf(+2), at this charge or another, in which the host had rearranged further or another defect had formed. That state wasn't taken as a start. The search for starts, in HSE06 or r²SCAN, met a state well under its own lowest La_Zr–Mg_Hf(+1), at this charge or another, in which the host had rearranged further or another defect had formed. That state wasn't taken as a start.", "HSE06": 0.47, "DD-r²SCAN": 0.83, "HISS": 0.9, "r²SCAN": -0.13}, {"member": "(+1/0)", "note": "Its own record has further notes. It's outside the gap in r²SCAN. The search for starts, in HSE06 or r²SCAN, met a state well under its own lowest La_Zr–Mg_Hf(+1), at this charge or another, in which the host had rearranged further or another defect had formed. That state wasn't taken as a start. The search for starts, in HSE06 or r²SCAN, met a state well under its own lowest La_Zr–Mg_Hf(0), at this charge or another, in which the host had rearranged further or another defect had formed. That state wasn't taken as a start.", "HSE06": 0.68, "DD-r²SCAN": 1.1, "HISS": 1.27, "r²SCAN": -0.07}, {"member": "(-1/-2)", "note": "-2 is never the stable charge. Its own record has further notes.", "HSE06": 1.93, "DD-r²SCAN": 2.15, "HISS": 2.56, "r²SCAN": 0.92}], "agreement": {"margin": 0.03, "all methods": {"on_each_pair's_order": {"agree": 3, "disagree": 0}}, "DD-r²SCAN against HSE06": {"on_each_member's_sign": {"agree": 3, "disagree": 0}, "on_each_pair's_order": {"agree": 3, "disagree": 0}, "mean_difference": 0.333, "mean_absolute_difference_as_percent_of_the_mean_size": 32.5, "mean_absolute_difference_in_changes_between_members_as_percent_of_their_mean_size": 13.7}, "HISS against HSE06": {"on_each_member's_sign": {"agree": 3, "disagree": 0}, "on_each_pair's_order": {"agree": 3, "disagree": 0}, "mean_difference": 0.55, "mean_absolute_difference_as_percent_of_the_mean_size": 53.6, "mean_absolute_difference_in_changes_between_members_as_percent_of_their_mean_size": 13.7}, "r²SCAN against HSE06": {"on_each_pair's_order": {"agree": 3, "disagree": 0}, "mean_difference": -0.787, "mean_absolute_difference_as_percent_of_the_mean_size": 76.6, "mean_absolute_difference_in_changes_between_members_as_percent_of_their_mean_size": 28.1}}}, {"quantity": "the mean of the two charges' relaxation energies, in eV", "methods_and_checks": ["DFT, in supercells of 120 to 224 sites, with the screened hybrid HSE06, r²SCAN with 1/ε∞ of exact exchange (DD-r²SCAN), the middle-range hybrid HISS and plain r²SCAN. Each has its own band edges and its own curves, along the line between the two charges' minima. A small v is a vacancy. These missed their lab check: 20 in HSE06, mostly in GaN, were too large by 0.17 eV on average (53% of their mean), as an offset and not a factor, though changes within a host were good to 28%."], "members": [{"member": "(+2/+1)", "note": "Its own record has further notes."}, {"member": "(+1/0)", "note": "Its own record has further notes. HSE06's, DD-r²SCAN's and r²SCAN's rest on an extended curve.", "HSE06": 1.08, "DD-r²SCAN": 1.15, "HISS": 1.38}, {"member": "(-1/-2)", "note": "-2 is never the stable charge. Its own record has further notes. HSE06's, DD-r²SCAN's, HISS's and r²SCAN's rest on an extended curve. In r²SCAN the relaxation energy of La_Zr–Mg_Hf(-1) is from a calculated point that the curves leave out, where the carrier has partly spread.", "HSE06": 3.34, "DD-r²SCAN": 3.41, "HISS": 3.89}]}, {"quantity": "the classical barrier to capturing a hole, in eV, where the level is in the gap and the curves give one under 2.5", "methods_and_checks": ["DFT, in supercells of 120 to 224 sites, with the screened hybrid HSE06, r²SCAN with 1/ε∞ of exact exchange (DD-r²SCAN), the middle-range hybrid HISS and plain r²SCAN. Each has its own band edges and its own curves, along the line between the two charges' minima. A small v is a vacancy. These missed their lab check: half of 16 in HSE06 were 0.12 to 2.3 eV where the measured activation energy is under 0.09, so a high one doesn't show that the real capture is slow."], "members": [{"member": "(+2/+1)", "note": "Its own record has further notes."}, {"member": "(+1/0)", "note": "Its own record has further notes. HSE06's and DD-r²SCAN's rest on an extended curve.", "HSE06": 0.04, "DD-r²SCAN": 0.0, "HISS": 0.0}, {"member": "(-1/-2)", "note": "-2 is never the stable charge. Its own record has further notes. r²SCAN's rests on an extended curve.", "HSE06": 0.08, "DD-r²SCAN": 0.04, "HISS": 0.06}]}]}